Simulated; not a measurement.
{"formula": "Rb2Pu3VO12", "space_group": "C2/m", "property": "relaxed structure and formation energy", "method": {"name": "r²SCAN+U (U = 1 eV on Pu and 1 eV on V)", "program": "dft", "known_error": "On 18 oxides and halides of Np and Pu in our tests, each left out of the fit of its elements' energies, it missed measured formation enthalpies by 0.04 eV per atom on average, but, partly against estimated enthalpies, it put some halides 0.05 to 0.27 too low."}, "notes": ["A learned potential took the relaxation's first steps, and DFT finished it. No distortion of lower symmetry was looked for, except any that an order of spins or orbitals brings, so the crystal may be unstable against one.", "The values with spin–orbit coupling rest on a further run, with no atom moved and the spins started along c. All the others leave it out.", "The hull is built from a list of measured and predicted phases of these elements, in the same method. Most of those were relaxed by a learned potential and then loosely by DFT, which in a few left the potential's cell as it was.", "The energies of the metals with a U, and of O₂, F₂ and Cl₂, each have a shift that is fitted to measured formation enthalpies.", "The density takes Pu's mass number as 244.", "A label such as Pu1 counts that element's sites, in the structure's order.", "The formation energy is relative to bcc Rb, Pu's fitted energy, V's fitted energy and O₂'s fitted energy.", "Our list of phases has no other structure of this formula, so none was compared.", "The moments on plutonium are the spins alone, without the orbital moment, which opposes the spin and is usually as large or larger. The real moments on plutonium, and their order, may be quite different, or they may vanish.", "Plutonium has no stable isotope, so this crystal is radioactive.", "The formation energy isn't corrected for spin–orbit coupling.", "In our tests on NpO₂ and PuO₂, the gap in r²SCAN+U was 0.9 to 1.4 eV too narrow (against the measured gaps in McCleskey et al., J. Appl. Phys. 113, 013515, 2013).", "With spin–orbit coupling a gap in r²SCAN+U is usually too narrow, so it needn't be nearer the real one than the gap without.", "r²SCAN+U can choose the wrong magnetic order, or give one to a crystal that really has none.", "With a U, an order of the d orbitals can distort a crystal far more than it really does."], "caution": "Some of these results are doubtful; see the notes after them.", "values": {"formation_energy_eV_per_atom": -2.5, "energy_above_hull_meV_per_atom": 167, "band_gap_eV": 1.15, "gap_is_direct": false, "least_direct_gap_eV": 1.18, "density_g_per_cm3": 6.1, "volume_Å3_per_atom": 17.35, "magnetic_order": "ferromagnetic", "kind_of_order_is_decided_in_this_method": true, "net_moment_μB_per_formula_unit": 7.0, "band_gap_with_spin_orbit_eV": 0.92, "dimensions_of_bonding": 3, "is_polar": false, "nearest_neighbours_Å": {"V–O": 1.8, "Pu–O": 1.87, "Rb–O": 3.16}, "neighbours": {"Rb": "9 O at 3.16 to 3.51 Å [2 more O at 3.81 Å]", "Pu1": "6 O (2 at 1.87 and 4 at 2.30 Å, the nearest two 180° apart) [PuO₆ octahedron, uneven bonds, angles 86 to 94°]", "Pu2": "6 O (2 at 1.93, 2 at 2.12 and 2 at 2.13 Å) [PuO₆ octahedron, uneven bonds]", "V": "6 O (4 at 1.80 and 2 at 2.04 Å) [VO₆ octahedron, uneven bonds]", "O1": "1 Pu at 1.87 Å, 1 V at 2.04 Å and 1 Rb at 3.51 Å", "O2": "2 Pu at 2.12 Å (133° apart) and 2 Rb at 3.16 and 3.22 Å", "O3": "1 V at 1.80 Å, 1 Pu at 2.13 Å and 1 Rb at 3.24 Å", "O4": "2 Pu at 1.93 and 2.30 Å (134° apart) and 2 Rb at 3.45 and 3.48 Å"}, "shortest_distances_of_other_pairs_Å": {"Pu–V": 3.68, "Pu–Pu": 3.89}, "lowest_mixture_of_other_formulas": [{"formula": "PuO2", "space_group": "Fm-3m", "share_of_atoms": 0.444, "formation_energy_eV_per_atom": -3.613, "structure_is_from": "the Materials Project"}, {"formula": "Rb5V3O10", "space_group": "P4_12_12", "share_of_atoms": 0.333, "formation_energy_eV_per_atom": -2.4, "structure_is_from": "the Materials Project"}, {"formula": "RbPuO4", "space_group": "P2_1/c", "share_of_atoms": 0.111, "formation_energy_eV_per_atom": -2.346, "structure_is_by_analogy": true}, {"formula": "O2", "share_of_atoms": 0.111}], "energy_above_that_mixture_meV_per_atom": 167}, "structure": {"cell": {"a": 12.866, "b": 7.778, "c": 7.359, "beta": 122.01}, "sites": [["Rb", "4i", 0.3799, 0, 0.1744], ["Pu", "2a", 0, 0, 0], ["Pu", "4f", 0.25, 0.25, 0.5], ["V", "2c", 0, 0, 0.5], ["O", "4i", 0.061, 0, 0.819], ["O", "4i", 0.3252, 0, 0.546], ["O", "8j", 0.1099, 0.1666, 0.552], ["O", "8j", 0.1468, 0.2045, 0.1977]], "relaxed_in": "r²SCAN+U (U = 1 eV on Pu and 1 eV on V)", "before_relaxation": {"source": "a calculated one from the Alexandria database", "space_group": "R-3m", "cell": {"a": 7.809, "c": 17.791}, "sites": [["Rb", "6c", 0, 0, 0.3675], ["Pu", "9d", 0.5, 0, 0.5], ["V", "3a", 0, 0, 0], ["O", "18h", 0.1203, 0.8797, 0.9383], ["O", "18h", 0.1272, 0.8728, 0.1965]]}}, "notes_on_the_results": {"notes": ["The crystal's relaxation began in space group R-3m with 18 atoms in the primitive cell, and didn't keep that symmetry.", "Through its 6 O, each Pu shares corners with 4 Pu (Pu–O–Pu 133 to 134°) and 2 V. Through its 6 O, V shares corners with 6 Pu. That count leaves out Rb.", "Occupations of the f and d shells' natural orbitals, out of 1 for each spin, with U = 1 eV on Pu and 1 eV on V: Pu1, majority 0.99, 0.98, 0.97, 0.59, 0.27, 0.24, 0.09 and minority 0.36, 0.17, 0.15, 0.07, 0.05, 0.03, 0.00; Pu2, majority 0.99, 0.96, 0.58, 0.39, 0.31, 0.23, 0.19 and minority 0.36, 0.23, 0.22, 0.14, 0.13, 0.08, 0.00; V, majority 0.40, 0.34 × 2, 0.31, 0.27 and minority 0.39, 0.32, 0.26, 0.25 × 2. These 5f orbitals are found without spin–orbit coupling, which would mix them, so the real states are combinations of them.", "The electrons with a U may settle in several states, and this is the lowest that a search found in this cell. The orbitals with a U have less symmetry than the starting structure, and the atoms were free to follow.", "The band gap is indirect, from the zone-boundary point k = (0.5, 0.5, 0) to the zone-boundary point k = (0.5, 0.5, −0.5). Both edges of the gap belong to the majority spin. The least direct gap within one spin lies at the zone-boundary point k = (0.5, 0.5, −0.5). Here k is in the reciprocal axes of the conventional cell."]}, "run_times": {"relaxation_and_ground_state": ["The learned potential PET-OMat, first guess at the structure, which DFT may not use (18 atoms): 13 s on 4 vCPUs (AMD EPYC).", "r²SCAN+U single point, 17 runs (18 atoms): from 34 s (24 k-points, spin-polarised, light settings) to 6.2 min (3×3×3 k-mesh, spin-polarised) on 4 vCPUs, summing to 33 min.", "r²SCAN+U single point, 13 runs (spin-polarised): from 21 s (36 atoms, 12 k-points, light settings) to 8.7 min (72 atoms, 36 k-points) on 16 vCPUs, summing to 20 min.", "r²SCAN+U search for the lowest filling of the orbitals, 3 runs (18 atoms, 2×2×2 k-mesh, spin-polarised, light settings): 34 s to 10 min each on 4 vCPUs (Intel Xeon), summing to 16 min.", "r²SCAN+U relaxation, 3 runs (18 atoms, spin-polarised): from 4.4 min (36 k-points, 13 steps) to 9.2 min (4×4×4 k-mesh, 13 steps) on 16 vCPUs (Intel Xeon), summing to 21 min.", "r²SCAN+U single point with band energies, 3 runs (18 atoms, spin-polarised): from 23 s (24 k-points, bands at 13 k-points) to 90 s (144 k-points, bands at 94 k-points) on 16 vCPUs (Intel Xeon), summing to 3.0 min.", "r²SCAN+U+SOC single point with band energies, 2 runs (18 atoms, 24 k-points): 2.8 min (bands at 13 k-points) and 15 min (with a search for the band edges over many further k-points) on 16 vCPUs (Intel Xeon).", "Together these used 20 vCPU-hours."]}}